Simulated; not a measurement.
{"series": "The midpoint of the slip by 1/6[1 1 -2] on (1 1 1) in fcc Ni(1−x)Cu(x)", "what_changes": "the composition", "about": "These values are gathered from the members' own records, and the series may have further members that aren't given here. A pair of members is compared in the methods that have both. The methods disagree on it if two put it in opposite orders, each by more than any stated margin, and it's otherwise too close to tell if one is within that margin. Signs are counted likewise. A percentage is null where the mean size is within the margin. Agreement between methods doesn't show that they're right.", "quantities": [{"quantity": "the fault's energy, in mJ/m²", "methods_and_checks": ["The energy of slip hasn't been checked against measurements."], "members": [{"member": "x = 0"}, {"member": "x = 0.167"}, {"member": "x = 0.333"}]}]}